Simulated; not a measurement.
{"step": "AlCl3* → AlCl2* + Cl*", "face": "Ru(0001)", "about": "Part of a network of reactions for the thermal atomic layer deposition of Ru on itself. The slab was cut from the crystal at rev-vdW-DF2's lattice (a = 2.711, c = 4.276 Å), and is 6.4 Å thick, with its lowest 50% of atoms held. In rev-vdW-DF2's tests of this slab with Cl, CO and an adatom, a finer k-mesh than the energies' moved an energy of adsorption by up to 0.01 eV (0.5%), a wider cell (where the site was the same) by 0.01 eV (0.6%), and more held layers by 0.07 eV (3.3%), where the percentages are of those energies' mean size.", "method": "Plane-wave PAW DFT in our DFT code. rev-vdW-DF2 made the structures and vibrations, from starts that learned potentials proposed, and r²SCAN+rVV10, optB88-vdW and RPBE are single points on those structures. optB88-vdW is close kin to rev-vdW-DF2, so their agreement shows little, and RPBE has no dispersion, so it binds large fragments too weakly. A star marks what is adsorbed. Each fragment is alone in its cell on a clean face, where a film that grows is crowded and rough. Energies are electronic, with no zero-point energy unless they say so. The slab is Ru64, with its lowest 32 atoms held, in a cell of 1.02 nm² by 22.5 Å, with a dipole correction. Its k-mesh is 2×2 shifted for structures and 3×3 shifted for energies, which are extrapolated from a Gaussian smearing of 0.2 eV. Each energy had a search for lower electronic states. rev-vdW-DF2's also tested for a magnet, and the other methods have spin only where it found one. Wavenumbers are with the slab held still, so by the reduced mass the stretch of a bond to one of its atoms is too low, by up to about half where that atom is much the lighter. Reactants and products are each at their lowest found, and apart, from runs that aren't among those timed here. For a metal complex that any cycle doses, a whole silane, H2, O2, O3 and N2O, that is only among the forms in which it lands from the gas. Free molecules and solids were relaxed in rev-vdW-DF2 too, in cells and meshes of their own, and each method has one cutoff for them and the slab. Atoms count as bonded within 1.22 times the sum of their covalent radii plus 0.1 Å, and hollows of different stacking aren't told apart.", "search": "The learned potential PET-MAD began 18 scans and 40 guesses with the bonds half made, and refined the lowest, which it also tried at 24 other places. Another learned potential climbed from 32 copies of the lowest tops. DFT tried 4 of the lowest paths, and a lower one may exist. Moves between sites and conformers are taken to be faster than the step. One calculator jumped between all these structures, which is the likely cause of any warning on its trajectory's energy.", "known_errors": ["Against 15 barriers of small molecules on Ru, Rh, Ir and NiAl, derived from measurements (three are those of functionals that match molecular beams, one of them RPBE), the mean absolute error was 0.41 eV (46% of the mean size) in rev-vdW-DF2, 0.50 (55%) in r²SCAN+rVV10, 0.35 (39%) in optB88-vdW and 0.16 (18%) in RPBE. On average rev-vdW-DF2 put the 7 from the gas 0.56 eV (77%) too low, the 5 splittings on the surface 0.29 eV (31%) too low and the 3 recombinations 0.28 eV (22%) too high. In rev-vdW-DF2, 29 differences between them of over 0.2 eV (0.87 on average) were 58% off, and 86% had the right sign. So rev-vdW-DF2 missed our pass mark (0.2 eV and 25%, with differences under 50% off and 85% right in sign). RPBE met it. Trends between faces are barely tested. No measured case had a halogen, a precursor or a large ligand, or was on Mo or a silicide.", "In all 26 whole reactions that were checked against tabulated enthalpies (of metal halides, carbonyls and RuO₄), all four methods put the way from the gaseous precursor to the film too far uphill, by a mean 1.6 to 1.9 eV a molecule (47% to 57% of the mean size). Their spread doesn't show this error, and how it's shared among the steps is unknown.", "A random 162 steps were searched again on PET-MAD alone, about three times as hard and from another seed. In rev-vdW-DF2 its top was over 0.1 eV lower (about 14% of a typical barrier) in 24, and that much higher in 11. Only 10 of the lower ones were converged saddles that lead to the products, and those were at most 0.5 eV lower.", "As a test of the program alone, VASP made r²SCAN+rVV10 single points on the same structures for 1099 steps of smaller fragments without spin. Its barriers differed from our DFT code's by a mean 0.004 eV (0.6% of their mean size), and by at most 0.03."], "outcome": "On the lowest proposed path DFT found no saddle, and its start relaxed straight to the products. The top is no stationary point: DFT relaxed it with its reacting coordinates held where PET-MAD's path was highest, and with springs on any other bond within the adsorbate that was about to part.", "top_above_the_reactants_eV": {"rev-vdW-DF2": -0.09, "r²SCAN+rVV10": -0.05, "optB88-vdW": -0.04, "RPBE": 0.02, "range": "0.11 eV, of values near zero (0.05 eV without RPBE)"}, "top_above_the_free_molecule_eV": {"rev-vdW-DF2": -2.42, "r²SCAN+rVV10": -2.73, "optB88-vdW": -2.34, "RPBE": -1.14, "range": "1.59 eV, 74% of their mean size (0.39 eV without RPBE)", "signs": "agree"}, "reaction_energy_eV": {"rev-vdW-DF2": -0.38, "r²SCAN+rVV10": -0.37, "optB88-vdW": -0.29, "RPBE": -0.29, "range": "0.09 eV, 27% of their mean size (0.09 eV without RPBE)", "signs": "agree"}, "rates": {"about": "By transition-state theory, at kT/h over the highest in free energy of the top and the two sides, with no tunnelling, diffusion or count of equivalent paths. Where two fragments meet, a constant is per site, and is to be multiplied by both coverages. The adsorbate's atoms vibrate harmonically on a rigid slab, with imaginary modes and those under 50 cm⁻¹ raised to that, which understates the entropy of what is loosely bound.", "°C": [200, 300, 400], "forward": {"rev-vdW-DF2_zero_point_change_to_the_top_eV": -0.01, "rev-vdW-DF2_prefactor_over_the_top_at_300_°C_per_s": "2.9e+12", "log10_rate_constant_per_s": {"rev-vdW-DF2": [13.0, 13.1, 13.1], "r²SCAN+rVV10": [13.0, 13.0, 13.0], "optB88-vdW": [13.0, 12.9, 12.9], "RPBE": [12.4, 12.4, 12.4], "range": [0.6, 0.7, 0.7], "range_without_RPBE": [0.0, 0.2, 0.2]}}, "backward": {"rev-vdW-DF2_zero_point_change_to_the_top_eV": -0.01, "rev-vdW-DF2_prefactor_over_the_top_at_300_°C_per_s": "2.8e+12", "log10_rate_constant_per_s": {"rev-vdW-DF2": [8.9, 9.7, 10.3], "r²SCAN+rVV10": [9.0, 9.7, 10.1], "optB88-vdW": [9.8, 10.3, 10.6], "RPBE": [9.3, 9.9, 10.2], "range": [0.9, 0.6, 0.5], "range_without_RPBE": [0.9, 0.6, 0.5]}}, "from_the_gas": {"about": "Of an ideal gas that is trapped at every collision, and then either leaves or takes this step, on 15 sites a nm².", "collisions_per_site_and_s_at_10_Pa": [7000.0, 6400.0, 5900.0], "log10_chance_per_collision": {"rev-vdW-DF2": [0.0, 0.0, 0.0], "r²SCAN+rVV10": [0.0, 0.0, 0.0], "optB88-vdW": [0.0, 0.0, 0.0], "RPBE": [0.0, 0.0, 0.0], "range": [0.0, 0.0, 0.0], "range_without_RPBE": [0.0, 0.0, 0.0]}}}, "in_rev-vdW-DF2": {"apart": {"AlCl3*": "Al to 3 Ru; Cl to 1 Ru (×2)", "AlCl2*": "Al to 3 Ru; Cl to 1 Ru", "Cl*": "Cl to 3 Ru"}, "along_the_path": {"top": {"eV_against_the_top_on_the_structures_mesh": 0.0, "parting_Al1–Cl3_Å": 3.63, "bonded": "Al to 3 Ru; Cl to 2 Ru; Cl to 1 Ru"}, "after": {"eV_against_the_top_on_the_structures_mesh": -0.19, "parting_Al1–Cl3_Å": 3.19, "bonded": "Al to 3 Ru; Cl to 3 Ru; Cl to 1 Ru"}}, "at_the_top": {"bonds_to_the_slab_Å": {"Al1–Ru(s)": [2.52, 2.61, 2.91], "Cl3–Ru(s)": [2.43, 2.43], "Cl4–Ru(s)": [2.5]}, "own_bonds_Å": {"Al1–Cl2": 2.11, "Al1–Cl4": 2.27}, "bader_charge_e": 0.03, "bader_charges_e": {"Al1": 1.93, "Cl2": -0.79, "Cl3": -0.44, "Cl4": -0.68}, "work_function_eV": {"clean": 5.3, "with_it": 5.66}, "d_band_centre_of_the_bonded_atoms_when_clean_eV": -1.46, "largest_move_of_a_slab_atom_Å": 0.05, "wavenumbers_cm-1": "85i 39 41 69 85 113 145 177 200 249 333 528", "structure_Å": "Al1 0.00 0.00 2.13; Cl2 0.79 -0.63 3.99; Cl3 -2.49 -2.64 2.03; Cl4 -1.97 1.07 2.53; Ru(s) -1.80 0.93 0.04; Ru(s) -0.39 -1.45 0.00; Ru(s) 0.97 0.93 0.00; Ru(s) -1.79 -3.79 0.01; Ru(s) -3.15 -1.47 0.01"}}, "notes": ["In rev-vdW-DF2, r²SCAN+rVV10, optB88-vdW the top lies below the reactants or the products, so the barrier is only the rise to the higher of those."], "doubts": ["Some of these results are doubtful; see the notes after them."], "notes_on_the_results": {"doubts": ["On PET-MAD the molecule broke as it landed in 18 of 112 tries, so it probably also has a faster way to split than this one."]}, "run_times": ["a search for a fragment's poses with the learned potential PET-MAD (68 atoms): 792 s on 16 vCPUs (Intel Xeon).", "a search for a step's saddles with the learned potential PET-MAD (68 atoms): 1,141 s on 16 vCPUs (Intel Xeon).", "rev-vdW-DF2 search for a saddle and its ends in our DFT code, with the learned potential PET-MAD choosing the steps, 2 runs (68 atoms): 526 to 712 s each on 16 vCPUs (AMD EPYC, Intel Xeon).", "rev-vdW-DF2 relaxation of a slab in our DFT code (64 atoms): 29 s on 16 vCPUs (AMD EPYC).", "rev-vdW-DF2 single point on a slab in our DFT code, with a search for lower electronic states, 3 runs (64 to 68 atoms): 16 to 310 s each on 16 vCPUs (AMD EPYC).", "r²SCAN+rVV10 single point on a slab in our DFT code, with a search for lower electronic states, 2 runs (64 to 68 atoms): 130 to 373 s each on 16 vCPUs (AMD EPYC, Intel Xeon).", "optB88-vdW single point on a slab in our DFT code, with a search for lower electronic states, 2 runs (64 to 68 atoms): 32 to 56 s each on 16 vCPUs (AMD EPYC, Intel Xeon).", "RPBE single point on a slab in our DFT code, with a search for lower electronic states, 2 runs (64 to 68 atoms): 24 to 80 s each on 16 vCPUs (AMD EPYC, Intel Xeon).", "searches for saddles and their ends with a learned potential, and not DFT (68 atoms): 11 s on one shared H100.", "rev-vdW-DF2 force constants of an adsorbate by finite differences in our DFT code (68 atoms): 399 s on 16 vCPUs (AMD EPYC)."]}